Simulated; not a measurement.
{"material": "amorphous SiO₂/largely crystalline HfO₂ with an oxide layer of 50% Ga and 50% Ti", "family": "dipole layers between amorphous silica and largely crystalline hafnia", "design": {"dopant": "Ga", "codopant": "Ti", "share": 50}, "added_cations_1e14_per_cm2": {"Ga": 3.63, "Ti": 3.63}, "method": "Learned potentials made this structure. NEP89 quenched the two films, and PET-MAD relaxed them, and then, with every mass set to 25 u, melted the middle of the stack at 5000 K, held it at 3200 K for 4.5 ps, cooled it to 1400 K in 9 ps and then to 100 K, and relaxed it. r²SCAN at 500 eV (PAW, Γ point, dipole correction) then relaxed it for up to 12 steps, towards 0.12 eV/Å. Atoms tagged 0 stayed where the potentials put them, and those tagged 2 moved as one body. The undoped stacks' and crystalline oxides' values were calculated beforehand in the DFT code, with the same PAW files. A threshold shift is the vacuum step of a blank, which is the same stack with a layer of HfO₂, less this stack's.", "check_against_measurements": "This method missed its check: for six elements, differences between mean shifts were 0.32 V off, where 0.25 was allowed and predicting no change gives 0.44. That supports a large change's direction, and not its size. The other quantities are unchecked. No measured shift was compared for Ga. Measured with Ti alone, in other stacks: about +0.25 V for 1 nm of its oxide (Maeng et al., Applied Physics Letters 96, 082905, 2010).", "limits": "There is no silicon channel, gate metal or fixed charge, and the layer was put at the interface by hand. The potentials have no explicit long-range electrostatics. PET-MAD's energies favour large dipoles more than r²SCAN's do, so it probably exaggerates differences between layers. The slab's free faces can set its gap. The melt's height is fixed by an assumed volume for each oxide, which the added thickness mostly repeats.", "note": "This is one small glass. Its step scatters from glass to glass by 0.6 to 1.2 V, depending on the layer, so only the mean of many is a prediction. A state's shares are as the DFT code divides it among the atoms, and another division would give other shares.", "zero_of_the_shifts": "The blank only adds HfO₂ to HfO₂, which should shift nothing, yet its vacuum step lies 0.26 ± 0.05 V from that of the stack with no layer, for an unknown cause. So the zero of these shifts is unsure by about that much, and those from the blank were mostly more negative than the measured ones.", "threshold_shift_of_all_cells_V": {"mean": 0.102, "standard_error": 0.063, "cells": 127, "mean_from_the_stack_with_no_layer": 0.364}, "r2SCAN": {"vacuum_step_hafnia_less_silica_eV": -0.81, "slab_gap_eV": 2.873, "highest_filled_state_shares": {"Si": 0.0, "O": 0.96, "Hf": 0.04, "Ti": 0.0, "Ga": 0.0}, "lowest_empty_state_shares": {"Si": 0.0, "O": 0.24, "Hf": 0.05, "Ti": 0.7, "Ga": 0.01}, "threshold_shift_V": -0.594, "largest_force_left_eV_per_angstrom": 0.071, "dopants": {"Ga": {"effective_coordination_number": 4.13, "oxygen_bond_angstrom": 1.876, "share_of_its_oxygens_on_Si": 0.15, "share_of_its_oxygens_on_Hf": 0.85}, "Ti": {"effective_coordination_number": 3.87, "oxygen_bond_angstrom": 1.822, "share_of_its_oxygens_on_Si": 0.4, "share_of_its_oxygens_on_Hf": 0.6}}, "Si_O_Si_bridges": 43, "oxygens_on_one_Si": 10, "O_O_bonds": 0}, "structure_from_the_learned_potentials": {"cell_angstrom": [10.5, 10.5, 29.0], "elements": "Si O Si O O Si Si O Si O O O O Si O Si O O O O Si O Si O O Si Si Si O O O O Si O O Si O O O Si O O O Si O Si O O O O O O O Si Si O O O O O O O Si Si Si O Si O O Si O O O Hf O O O Hf Hf O Hf O O O O O O O O O O Hf O O O Hf O O O Hf O O O O O Hf O O O Hf O Hf O Hf Hf O Hf O O O O O Hf Hf O Hf Hf O O O Hf O Hf Hf O O Hf O O O Hf O Hf Hf Ti Ti O Ga O O O O O O Ga O O Ti O O Ti O Ga O O Ga", "tags": "0000110001101111111110100001111010101101010011010100110011100000000011001221112122121221222111111121221122212212212212111222111122122112212221111111111111111111111111", "positions_angstrom": [[4.75, 7.036, 8.828], [2.42, 5.132, 6.082], [0.911, 1.338, 6.347], [9.968, 1.146, 5.578], [8.011, 8.582, 11.538], [7.366, 5.683, 9.486], [4.015, 5.354, 6.46], [6.361, 6.863, 9.038], [9.177, 10.267, 6.011], [10.2, 8.164, 10.0], [4.13, 1.297, 12.878], [8.077, 5.046, 8.181], [0.526, 2.052, 12.091], [3.889, 0.967, 11.297], [6.523, 4.644, 10.408], [9.987, 9.948, 14.09], [2.97, 4.849, 10.365], [9.887, 7.066, 12.464], [4.701, 0.833, 9.859], [2.158, 8.689, 9.589], [1.598, 4.741, 9.535], [4.184, 5.686, 8.069], [3.091, 8.458, 10.876], [8.884, 2.545, 8.293], [4.571, 6.675, 5.672], [6.017, 2.934, 6.435], [1.333, 4.062, 6.676], [7.095, 1.288, 11.466], [2.443, 7.618, 12.11], [9.908, 4.276, 13.036], [3.316, 9.949, 11.44], [9.097, 10.41, 7.651], [0.56, 3.652, 12.091], [2.568, 8.235, 5.691], [3.123, 2.375, 10.954], [8.727, 3.839, 7.32], [10.447, 10.105, 12.523], [7.16, 1.208, 9.846], [7.56, 3.459, 6.23], [9.165, 7.562, 11.073], [10.188, 4.301, 6.682], [6.423, 2.638, 11.994], [1.618, 2.688, 5.841], [0.97, 7.788, 9.044], [1.184, 6.215, 9.101], [10.029, 0.889, 11.633], [4.386, 8.223, 7.768], [6.302, 0.029, 12.11], [6.209, 0.022, 7.687], [9.969, 0.678, 10.05], [0.701, 8.116, 7.509], [10.209, 9.089, 5.491], [8.557, 1.3, 12.126], [3.236, 3.859, 11.61], [6.171, 10.5, 6.057], [0.667, 1.459, 7.947], [8.536, 6.234, 10.431], [2.019, 4.09, 12.673], [4.289, 7.528, 10.303], [5.818, 1.536, 5.596], [7.659, 10.104, 5.481], [1.819, 3.884, 8.197], [4.148, 8.184, 6.145], [5.887, 1.155, 8.797], [1.2, 8.951, 6.205], [4.926, 4.071, 6.042], [9.696, 1.158, 8.537], [5.078, 9.391, 5.556], [0.453, 4.139, 10.534], [6.171, 4.218, 11.929], [1.77, 10.483, 6.217], [5.759, 2.565, 8.006], [1.316, 1.94, 18.201], [4.433, 2.447, 23.095], [0.433, 9.451, 21.506], [4.916, 5.502, 18.348], [4.825, 2.538, 18.165], [0.676, 0.121, 19.005], [7.099, 7.697, 21.992], [6.43, 9.36, 18.116], [4.436, 5.946, 23.094], [3.29, 0.698, 23.516], [7.403, 7.806, 19.909], [5.732, 7.696, 23.464], [5.676, 7.493, 16.352], [0.435, 5.949, 21.506], [5.683, 9.45, 21.508], [10.236, 3.359, 16.417], [0.48, 4.197, 23.461], [8.209, 2.447, 21.703], [8.211, 5.948, 21.701], [2.32, 7.444, 14.013], [8.317, 7.986, 17.437], [0.78, 6.276, 14.644], [9.537, 0.692, 17.695], [3.366, 6.179, 19.587], [9.845, 3.564, 19.18], [2.87, 0.399, 19.493], [8.539, 4.198, 23.514], [0.871, 4.027, 18.09], [5.68, 2.448, 21.508], [3.291, 7.698, 23.516], [2.614, 6.558, 17.623], [1.472, 9.382, 17.466], [0.43, 2.446, 21.503], [9.685, 2.446, 23.091], [3.289, 4.198, 23.519], [3.795, 6.214, 14.672], [5.731, 4.196, 23.464], [9.687, 9.446, 23.094], [6.907, 0.557, 19.838], [9.684, 5.946, 23.091], [0.483, 0.698, 23.463], [6.274, 3.828, 17.911], [1.848, 4.198, 21.99], [2.961, 9.448, 21.704], [3.735, 5.324, 16.498], [5.683, 5.947, 21.507], [2.889, 1.002, 15.614], [10.181, 8.804, 19.028], [6.868, 5.084, 13.098], [8.541, 0.699, 23.518], [4.435, 9.448, 23.093], [7.098, 0.698, 21.993], [4.638, 7.955, 19.362], [8.294, 9.478, 19.238], [6.312, 7.207, 18.32], [2.162, 4.553, 19.634], [2.958, 2.448, 21.705], [2.962, 5.946, 21.704], [3.22, 1.635, 17.59], [5.731, 0.699, 23.465], [1.848, 0.697, 21.989], [6.157, 6.169, 14.616], [6.032, 7.802, 13.508], [8.21, 9.448, 21.71], [1.85, 7.697, 21.99], [4.266, 10.291, 17.495], [8.541, 7.695, 23.518], [0.482, 7.699, 23.462], [7.097, 4.197, 21.99], [0.035, 6.104, 17.703], [4.827, 9.952, 19.492], [8.463, 2.262, 19.432], [9.748, 5.903, 13.808], [8.869, 6.425, 16.932], [7.52, 5.582, 17.773], [1.016, 7.645, 18.284], [3.328, 9.06, 14.77], [1.978, 7.583, 19.876], [7.725, 2.521, 17.357], [7.074, 3.746, 19.738], [9.493, 0.593, 20.081], [4.594, 4.362, 12.283], [1.995, 9.882, 15.819], [0.736, 9.058, 14.712], [5.866, 10.324, 14.921], [7.098, 9.149, 13.03], [8.311, 6.189, 15.1], [8.551, 9.213, 14.176], [9.285, 1.896, 16.349], [5.605, 4.656, 15.979], [5.542, 9.388, 16.425], [9.861, 0.855, 14.905], [2.683, 3.725, 16.864], [4.196, 0.299, 14.333]]}, "structure_after_r2SCAN": {"cell_angstrom": [10.5, 10.5, 29.0], "elements": "Si O Si O O Si Si O Si O O O O Si O Si O O O O Si O Si O O Si Si Si O O O O Si O O Si O O O Si O O O Si O Si O O O O O O O Si Si O O O O O O O Si Si Si O Si O O Si O O O Hf O O O Hf Hf O Hf O O O O O O O O O O Hf O O O Hf O O O Hf O O O O O Hf O O O Hf O Hf O Hf Hf O Hf O O O O O Hf Hf O Hf Hf O O O Hf O Hf Hf O O Hf O O O Hf O Hf Hf Ti Ti O Ga O O O O O O Ga O O Ti O O Ti O Ga O O Ga", "tags": "0000110001101111111110100001111010101101010011010100110011100000000011001221112122121221222111111121221122212212212212111222111122122112212221111111111111111111111111", "positions_angstrom": [[4.75, 7.036, 8.828], [2.42, 5.132, 6.082], [0.911, 1.338, 6.347], [9.968, 1.146, 5.578], [8.139, 8.644, 11.53], [7.349, 5.666, 9.486], [4.015, 5.354, 6.46], [6.361, 6.863, 9.038], [9.177, 10.267, 6.011], [10.137, 8.127, 9.885], [4.256, 1.295, 12.844], [8.077, 5.046, 8.181], [0.428, 2.03, 12.081], [3.914, 0.907, 11.296], [6.503, 4.582, 10.349], [10.276, 9.845, 14.048], [3.034, 4.753, 10.364], [10.054, 7.057, 12.34], [4.709, 0.825, 9.851], [2.111, 8.707, 9.667], [1.653, 4.736, 9.544], [4.184, 5.686, 8.069], [3.096, 8.421, 10.904], [8.884, 2.545, 8.293], [4.571, 6.675, 5.672], [6.017, 2.934, 6.435], [1.333, 4.062, 6.676], [7.13, 1.164, 11.455], [2.541, 7.537, 12.149], [9.974, 4.281, 13.024], [3.378, 9.89, 11.481], [9.097, 10.41, 7.651], [0.584, 3.612, 12.068], [2.568, 8.235, 5.691], [3.046, 2.253, 10.962], [8.727, 3.839, 7.32], [10.684, 10.024, 12.463], [7.176, 1.172, 9.833], [7.56, 3.459, 6.23], [9.185, 7.547, 11.036], [10.188, 4.301, 6.682], [6.675, 2.594, 12.007], [1.618, 2.688, 5.841], [0.97, 7.788, 9.044], [1.295, 6.234, 9.139], [10.071, 0.766, 11.627], [4.386, 8.223, 7.768], [6.264, -0.062, 12.054], [6.209, 0.022, 7.687], [9.972, 0.658, 10.038], [0.701, 8.116, 7.509], [10.209, 9.089, 5.491], [8.56, 0.922, 12.178], [3.268, 3.736, 11.596], [6.171, 10.5, 6.057], [0.667, 1.459, 7.947], [8.48, 6.217, 10.476], [2.056, 4.001, 12.656], [4.271, 7.499, 10.292], [5.818, 1.536, 5.596], [7.659, 10.104, 5.481], [1.819, 3.884, 8.197], [4.148, 8.184, 6.145], [5.887, 1.155, 8.797], [1.2, 8.951, 6.205], [4.926, 4.071, 6.042], [9.696, 1.158, 8.537], [5.078, 9.391, 5.556], [0.492, 4.142, 10.527], [6.239, 4.131, 11.882], [1.77, 10.483, 6.217], [5.759, 2.565, 8.006], [1.85, 1.853, 18.199], [5.108, 2.424, 22.985], [1.108, 9.428, 21.397], [5.491, 5.47, 18.264], [5.342, 2.543, 18.02], [1.275, 0.015, 19.026], [7.774, 7.674, 21.882], [7.012, 9.319, 18.006], [5.111, 5.923, 22.984], [3.965, 0.675, 23.407], [7.999, 7.78, 19.785], [6.407, 7.673, 23.355], [6.165, 7.497, 16.289], [1.11, 5.926, 21.397], [6.359, 9.427, 21.399], [10.782, 3.251, 16.387], [1.155, 4.174, 23.352], [8.884, 2.424, 21.594], [8.887, 5.925, 21.592], [2.634, 7.353, 14.043], [8.916, 7.929, 17.294], [1.026, 6.266, 14.632], [10.027, 0.603, 17.656], [3.953, 6.139, 19.485], [10.397, 3.538, 19.151], [3.444, 0.338, 19.464], [9.215, 4.175, 23.405], [1.412, 3.947, 18.056], [6.356, 2.426, 21.398], [3.967, 7.675, 23.406], [3.155, 6.488, 17.543], [2.019, 9.318, 17.407], [1.105, 2.423, 21.394], [10.36, 2.423, 22.982], [3.964, 4.175, 23.41], [4.145, 6.151, 14.655], [6.406, 4.174, 23.354], [10.363, 9.424, 22.985], [7.531, 0.534, 19.722], [10.359, 5.923, 22.982], [1.158, 0.676, 23.354], [6.828, 3.792, 17.83], [2.523, 4.175, 21.881], [3.637, 9.426, 21.595], [4.231, 5.206, 16.435], [6.359, 5.924, 21.397], [3.302, 0.935, 15.587], [10.742, 8.714, 18.973], [6.935, 5.06, 12.991], [9.217, 0.676, 23.409], [5.11, 9.425, 22.984], [7.773, 0.675, 21.884], [5.231, 7.912, 19.286], [8.887, 9.457, 19.106], [6.894, 7.166, 18.223], [2.769, 4.496, 19.55], [3.634, 2.426, 21.596], [3.637, 5.924, 21.595], [3.738, 1.577, 17.531], [6.407, 0.676, 23.356], [2.523, 0.674, 21.88], [6.566, 6.168, 14.569], [6.337, 7.809, 13.484], [8.885, 9.425, 21.601], [2.525, 7.675, 21.881], [4.84, 10.288, 17.455], [9.216, 7.672, 23.408], [1.157, 7.676, 23.353], [7.772, 4.175, 21.881], [0.582, 6.029, 17.638], [5.407, 9.888, 19.441], [9.032, 2.201, 19.328], [10.019, 5.94, 13.719], [9.444, 6.366, 16.806], [8.09, 5.54, 17.649], [1.568, 7.568, 18.219], [3.634, 9.019, 14.646], [2.595, 7.578, 19.771], [8.259, 2.47, 17.272], [7.663, 3.715, 19.623], [10.102, 0.558, 20.015], [4.661, 4.144, 12.245], [2.325, 9.867, 15.723], [1.042, 8.99, 14.685], [6.213, 10.274, 14.79], [7.296, 9.228, 13.064], [8.651, 6.15, 15.0], [8.831, 9.142, 14.17], [9.793, 1.816, 16.308], [6.104, 4.626, 15.9], [6.052, 9.377, 16.359], [10.243, 0.775, 14.83], [3.159, 3.625, 16.778], [4.516, 0.223, 14.232]]}, "run_times": ["melt and quench of 2 cells with the learned potential PET-MAD, 64 runs (166 atoms): 3,446 to 5,649 s each on 4 vCPUs (AMD EPYC).", "r²SCAN relaxation, 128 runs (166 atoms): 92 to 744 s each on 16 vCPUs (AMD EPYC, Intel Xeon).", "HSE06 single point, 4 runs (166 atoms): 446 to 1,304 s each on 16 vCPUs (AMD EPYC, Intel Xeon)."]}